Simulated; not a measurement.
{"formula": "AgMgIn4Se8", "space_group": "R3m", "property": "optical response and colour of a metal", "method": {"name": "r²SCAN+rVV10", "program": "dft", "known_error": "In our tests on 21 metals, its reflectance near 633 nm missed the measured one by 4 percentage points in the median, but by 19 to 28 in copper, TiN and AuAl₂, and in an earlier test by 38 in VN."}, "notes": ["The spectrum is that of independent particles, without local fields or spin–orbit coupling. The free electrons' damping isn't calculated, but taken as 0.1 eV. The transitions between bands are smeared by 0.1 eV, and their lifetimes, which would smooth peaks and dips, are left out.", "A reflectance is a flat surface's at normal incidence, and the colour is that of its mirror reflection in daylight. They and ε are means over polarisations. The film is free-standing and has that mean ε, and the sunlight is AM1.5G. The sphere is far smaller than the wavelength, and a value for a range is a mean over photon energy.", "The lowest plasmon is taken as the first energy at which ε₁ rises through zero with an ε₂ under 2, or under 5 if that zero is sharp. The strongest peak of energy loss can lie far higher. Over 8 eV ε₁ often grazes zero, so the plasmon can be many eV wide, and another zero could have counted. Its energy hasn't been tested against measurement."], "structure": {"cell": {"a": 7.985, "c": 19.447}, "sites": [["Ag", "3a", 0, 0, 0], ["Mg", "3a", 0, 0, 0.3784], ["In", "3a", 0, 0, 0.7612], ["In", "9b", 0.1605, 0.8395, 0.2163], ["Se", "3a", 0, 0, 0.1347], ["Se", "3a", 0, 0, 0.6249], ["Se", "9b", 0.1529, 0.8471, 0.467], ["Se", "9b", 0.1776, 0.8224, 0.964]], "relaxed_in": "r²SCAN+rVV10", "starting_structure": "a calculated one from the Alexandria database"}, "values": {"unscreened_plasma_energy_of_free_electrons_eV": 1.51, "least_unscreened_plasma_energy_over_polarisations_eV": 1.45, "polarisation_of_plasmon_and_onset": "none, as they are those of the mean ε", "lowest_plasmon_eV": 15.79, "interband_onset_eV": null, "reflectance_percent": {"450 nm": 25, "550 nm": 23, "633 nm": 22, "650 nm": 22}, "permittivity_at_633_nm": {"ε1": 7.1, "ε2": 2.2}, "interband_ε2": {"0.5 eV": 15, "0.75 eV": 5.4, "1 eV": 3.1, "1.25 eV": 2.2, "1.5 eV": 2.1, "2 eV": 2.2, "3 eV": 3.4, "5 eV": 8.3}, "colour_CIELAB": {"L*": 55, "a*": -1, "b*": -3, "C*": 3}, "sunlight_absorbed_by_an_opaque_piece_percent": 76, "daylight_through_a_10_nm_film_percent": 70, "width_of_hyperbolic_range_eV": 0.0, "absorption_of_a_small_sphere_in_water_um2_per_um3": {"400 to 700 nm": 5.3, "700 to 1350 nm": 5.4}, "mean_interband_ε2_from_800_to_2500_nm": 4.6}, "ground_state": {"method": "r²SCAN+rVV10", "program": "dft", "energy_above_hull_meV_per_atom": 51, "magnetic_order": "none"}, "notes_on_the_results": {"notes": ["The mean ε₁ first rises through zero at 0.86 eV, but with an ε₂ of 4.3 that is too damped to count as a plasmon. With such a loss a zero counts only if its width is under a fifth of its energy, and this one's width is 0.48 eV. The lowest zero that is sharp, or has little loss, is the plasmon at 15.79 eV.", "Up to 8 eV, the mean ε₂ of the transitions between bands has a local peak of 9.7 at 5.3 eV. It is already over 1 at 0.3 eV, the lowest energy that is looked at, so no onset is given. A clear window, in which it stays under 1 just above the plasmon, is looked for only where the plasmon lies under 5 eV.", "Between 0.5 and 5 eV, a small sphere of it in water absorbs with its most prominent peak at 0.81 eV, where its cross-section for each volume is 14 μm² per μm³ and ε is −1.9 + 5.3i for the polarisation that absorbs most. By 5 eV that cross-section has risen further, to 29. The sphere's plasmon needs ε₁ near −3.5 and a small ε₂.", "From 5.93 eV to 6.65 eV, ε₁ is negative for one polarisation and positive for another, and that is the widest of several such stretches. But to count as hyperbolic it has to be larger in size than ε₂ in both, and no such range is 0.05 eV wide. Within that stretch it comes nearest at 6.12 eV, where ε is −0.93 + 8.0i across c and 2.1 + 8.2i along c."]}, "run_times": {"this_property": ["r²SCAN+rVV10 single point with independent-particle optics (14 atoms, 6×6×6 k-mesh, 204 bands, k·p interpolation between the k-points): 46 s on 16 vCPUs (AMD EPYC)."]}}